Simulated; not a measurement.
{"formula": "SnF2", "space_group": "P2_12_12_1", "property": "large polarons", "method": {"name": "r²SCAN, by Fröhlich's model and Feynman's solution of it, from the band masses, the Born charges and the vibrations at Γ", "program": "dft", "known_error": "In our tests on six simple semiconductors and halides, the electrons' coupling lay within 20% of the value that follows from measurements in five (listed by Devreese, arXiv:cond-mat/0004497) and was half of it in CuCl (whose measured phonon we took from memory), and holes, edges of d or f bands and compounds of Pb, Bi or Po weren't tested."}, "notes": ["Spin–orbit coupling is left out. Where an edge is made of the levels of Sn, other than s levels, it can change that carrier's mass severalfold, and the other values change with the mass.", "Masses are in electron masses, at the polar phonons' energy from each band edge, and α is the Fröhlich coupling. The model leaves out short-range forces, which can trap a carrier whatever its α.", "Here k is in the reciprocal vectors of the cell that is given.", "The remaining notes are on the crystal's structure and ground state.", "A real form can lie above another if it is made at high pressure or temperature. DFT can also misrank two forms, as r²SCAN puts rutile above anatase, and hcp Co above bcc.", "The gap of a halide in r²SCAN is typically 25 to 35% too narrow, by our tests."], "caution": "Some of these results are doubtful; see the notes after them.", "structure": {"cell": {"a": 4.943, "b": 5.164, "c": 8.584}, "sites": [["Sn", "4a", 0.2446, -0.0005, 0.3773], ["F", "4a", 0.0437, 0.6252, 0.4698], ["F", "4a", 0.1039, 0.2637, 0.7159]], "relaxed_in": "r²SCAN", "starting_structure": "a calculated one from the Materials Project"}, "values": {"electron_frohlich_coupling": 4.16, "electron_polaron_binding_meV": 167, "electron_polaron_mass_m_e": 2.2, "hole_frohlich_coupling": 5.74, "hole_polaron_binding_meV": null, "hole_polaron_mass_m_e": null, "mean_longitudinal_polar_phonon_meV": 38}, "ground_state": {"method": "r²SCAN", "program": "dft", "energy_above_hull_meV_per_atom": 8, "magnetic_order": "none"}, "notes_on_the_results": {"notes": ["ε∞ is 3.24 and ε₀ is 13.5, and 1/ε∞ − 1/ε₀, as a mean over directions, is 0.234. The longitudinal polar modes that screen most lie between 16 and 63 meV. One mean stands for them only roughly.", "Electrons, at the zone-boundary point k = (0.5, 0.5, 0): the conductivity mass is 0.78, and α uses ⟨√m⟩² = 0.79, over 2 bands. Summed over the polar modes, α is 4.16, and with a mean phonon of 38 meV the length √(ħ/2mω) is 11.3 Å. The polaron is bound by 167 meV, and its mass is 2.2. The bands' mixing, which is left out, would make the polaron heavier. By direction and band, the masses run from about 0.40 to 2.1 or more, so one mass stands for them only roughly. Another valley at a point near k = (0, 0.43, 0), 0.12 eV further from the gap, is left out.", "Holes, at Γ: the conductivity mass is 1.5, and α uses ⟨√m⟩² = 1.5. Summed over the polar modes, α is 5.74, and with a mean phonon of 38 meV the length √(ħ/2mω) is 8.2 Å. The polaron is bound by 240 meV, and its mass is 8.9. The polaron's binding and mass count as no value, since so strongly coupled a carrier may well trap itself and hop, which a large polaron's model doesn't describe.", "The remaining notes are on the crystal's structure and ground state.", "The crystal lies 8 meV per atom above another structure of this formula, one from our own calculations in space group Pbcn."]}, "run_times": {"this_property": ["r²SCAN DFPT Γ-point phonons, permittivity and Born charges with their ground state (12 atoms, 48 k-points, further k-points of its own for the field's response): 34 s on 16 vCPUs (AMD EPYC).", "r²SCAN single point with band energies, 3 runs (12 atoms, 48 k-points): from 10 s (bands at 6 k-points) to 20 s (bands at 56 k-points) on 4 vCPUs (AMD EPYC), summing to 50 s.", "Together these used 12 vCPU-minutes."]}}